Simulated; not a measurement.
{"formula": "TmCd", "space_group": "Pm-3m", "property": "the elastic constants, and the bulk, shear and Young's moduli", "method": {"name": "small strains, starting from the crystal as relaxed in LDA", "program": "our DFT code", "run_in": "LDA", "as_run": ["Our DFT code strained the relaxed crystal, in LDA."], "in_general": "The cell is strained slightly along each independent direction, its atoms are relaxed, and the elastic constants are read from the stresses, in the ground state's own method and magnetic order. The moduli are Hill's means for a dense polycrystal at 0 K. They say how a perfect crystal gives at first, and nothing of when it yields or breaks. Our DFT code, VASP or ABINIT gives the forces and stresses, and our own scripts fit the constants to them. Outside our DFT code they also relax the atoms, and they correct VASP's stress for its cutoff.", "caveats": ["Our PAW files hold the 4f electrons of Tm in the core, as those of a trivalent ion, so its 4f moments and levels are left out unless a method treats that shell by name."]}, "notes": ["Our DFT code strained the relaxed crystal, in LDA."], "caution": "Some of these results are doubtful; see the notes after them.", "values": {"bulk_modulus_in_GPa": 77, "shear_modulus_in_GPa": 31, "Young's_modulus_in_GPa": 81}, "structure": {"cell": {"a": 3.58}, "sites": [["Tm", "1a", 0, 0, 0], ["Cd", "1b", 0.5, 0.5, 0.5]], "relaxed_in": "LDA", "starting_structure": "a measured one from the Crystallography Open Database"}, "notes_on_the_results": {"notes": ["Elastic constants in GPa (atoms relaxed under strains of about 2%): C₁₁ = 95.8, C₁₂ = 67.3, C₄₄ = 51.1.", "A polycrystal, by Hill's mean: bulk modulus 76.8 GPa, shear modulus 30.7 GPa, Young's modulus 81.3 GPa, Poisson's ratio 0.32. The crystal is so anisotropic that the mean is only a rough guide, since Reuss's and Voigt's bounds put the shear modulus between 25.1 and 36.3 GPa."]}, "run_times": {"this_calculation": ["Our DFT code, LDA relaxation in a fixed cell for the elastic constants, 2 runs (2 atoms, 23×23×23 k-mesh, 1 step): 7 s each on 16 vCPUs."]}}